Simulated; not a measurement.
{"property": "core-level binding energies and their shifts (XPS)", "surface": "hydroxylated monoclinic ZrO₂(-111), with 4.5 bridging OH per nm²", "species": "SiMe3(OMe) (methoxytrimethylsilane), adsorbed whole. Its O is bonded to 1 Zr of the surface. Within the slab 1 Zr–O bond opened.", "structure_from": "r²SCAN+rVV10 in our DFT code relaxed it, after a search with a learned potential. It's the lowest structure found in which the adsorbate stays whole, and its reactions, which may lead lower, weren't searched for. In that functional it lies at -1.06 eV from the clean slab and the free adsorbate.", "series": ["Core levels after adsorption of trimethylsilyl compounds, Me3SiX, on hydroxylated monoclinic ZrO₂(-111), with 4.5 bridging OH per nm², changing the group X", "Core levels after adsorption of SiMe3(OMe) on hydroxylated crystalline oxides, changing the oxide"], "slab": "The slab was cut from the bulk crystal, with 3 trilayers, of which the lowest is held. Water was split on it, at places that were sought with the learned potential PET-MAD and ranked in r²SCAN+rVV10. Its back has the same ending, which is held too. Here its cell has 24 H, 79 O, 36 Zr, Si and 4 C in all, on 1.33 nm², which makes 0.75 of the added species per nm². Every OH bridges two Zr, whereas half of those on the like face of HfO₂ are terminal, so the two differ in their sites as well as their cation.", "definition": "A binding energy is the energy that takes one electron out of that atom's core shell, with the other electrons relaxed and the nuclei held, as in the main line of an X-ray photoelectron spectrum (XPS). It counts from the clean face's vacuum level, with the substrate's own lines held where they are on the clean face, as spectra are aligned in practice. A measured spectrum counts from the sample's Fermi level, and so lies several eV lower, so it's the distances between the lines here, the substrate's included, that compare with one. A shift is this line less the other, so that a positive one is a higher binding energy. Its initial-state part is the change in the depth of the shell's Kohn–Sham level without a hole, and its final-state part is the rest, which is negative where the hole is better screened. Satellites, multiplets and vibrations are left out.", "method": "Plane-wave PAW DFT in VASP 6.6.1, in r²SCAN, HSE06 and PBEsol, all on that one structure, with a cutoff of 450 eV, real-space projectors, Gaussian smearing of 0.05 eV, the Γ point, and the Coulomb kernel cut off across the vacuum. The PAW files are H, O, Zr_sv, Si_GW and C. Each energy is the difference of two self-consistent total energies, with and without the hole (ΔSCF). The hole is spherical and has no spin, and the rest of the core is frozen. The runs have no spin. The electron leaves the slab. Our own classical correction turns the thin slab, with a hole in every cell, into a thick solid with one hole. It treats the hole as a charge in a layered dielectric (after Komsa and Pasquarello, Phys. Rev. Lett. 110, 095505, 2013), whose permittivity is the slab's own answer to a field in r²SCAN. With a hole the bands' fillings are held, with few or no empty bands, so VASP's warnings of too few bands and of their order are expected. The energy is minimised until a step gains under 3 meV, or for at most 16 steps (twice, if those still gain over 30), in PBEsol from the ground state's orbitals, and then in each other functional from the last one's. That aims at the state which grows out of the ground state, though where the hole pulls an empty level down, electrons can drift into it. Charges are Bader's, from critic2, and count the hole's own. They're only a rough guide to a shift, since a hole makes its atom's basin swell, and the border between two atoms of one element moves easily. So a species' gain of Bader electrons overstates what the hole draws from the slab, most of all where its atom is bonded to the surface. A bond here is a distance within about 0.4 Å of the sum of two covalent radii.", "scale": "The calculation gives only differences, so each functional is made to match one measured line of each element, which no shift depends on: Si 2p3/2 at 107.1 eV in SiH4 gas (our estimate from the 107.3 eV that Ozaki et al., 2016 give for Si 2p, which we take for the doublet's centre); O 1s at 539.9 eV in H2O gas (as given by Ozaki et al., 2016); C 1s at 290.84 eV in CH4 gas (as given by Wang and Chong, 2025); Zr 3d5/2 at 178.8 eV from the Fermi level in zirconium (as given by the X-Ray Data Booklet), with HSE06 made to match r²SCAN on ZrCl4 gas instead. ", "known_errors": "Our lab check was on OH, water and small molecules on oxides, half of them on TiO₂. r²SCAN missed 14 measured shifts between two lines of one element in one sample by 0.30 eV on average, or 11% of their mean size (HSE06 by 0.31 eV and PBEsol by 0.29 eV), and by 1.1 at most, and had the right sign in 14 of the 14 of 0.2 eV or more. It missed 4 distances between lines of unlike elements by 0.34 eV on average, or 0.16% (HSE06 by 0.26 eV and PBEsol by 0.53 eV), and by 0.5 at most. That met our own marks. It had no case like this one, with such a species on this sort of substrate, so these values' errors may be larger. A transition metal's own line in a compound is less sure: r²SCAN missed 6 measured shifts of Ti, Cr, Fe and Co between gases by 0.45 eV on average, or 18% (HSE06 by 0.30 eV). The scale of Zr is set in a metallic crystal, and carries over to other materials less well. On such scales r²SCAN's binding energies of gases were off from measurements by -0.1 to +0.1 eV for Sn, -1.2 to -0.3 eV for Ti, -1.1 to -0.3 eV for Cr, +0.3 to +0.4 eV for Fe and +0.2 to +0.9 eV for Co (at most 0.3%), and no other element was tested. A distance between such a line and another element's has that error too, and shifts between like compounds should be surer. On the molecules by which we chose the PAW files, r²SCAN's shifts differed on average from those of all-electron PySCF, whose whole core relaxes, by 0.18 eV for Si (7%; 6 molecules; 0.11 eV in the final-state part alone), 0.03 eV for O (2%; 8 molecules; 0.05 eV in the final-state part alone), 0.05 eV for C (1%; 10 molecules; 0.03 eV in the final-state part alone) and 0.05 eV for Zr (2%; 4 molecules; 0.05 eV in the final-state part alone). In tests on a few insulators and semiconductors, a line moved by 0.03 eV on average and 0.16 at most with the holes twice as far apart, at the same coverage (21 holes, in PBEsol); by 0.03 eV on average and 0.10 at most with a thicker slab (9 holes, in PBEsol); by 0.01 eV on average and 0.08 at most with a finer k-mesh (15 holes, in PBEsol); by 0.03 eV on average and 0.13 at most with a cutoff of 600 eV and exact projectors (9 holes, in r²SCAN). Between our thin slabs of one compound, the distance of the substrate's own lines from each other varies by up to about 0.4 eV (0.7 in SrTiO₃). No shift of a surface species from a free molecule was checked against measurements, and such a one also has the error of the face's vacuum level. The lines are for this coverage, and include the field of the species in the other cells. In three PBEsol tests outside metals, a quarter of the coverage moved a line by 0.14 to 0.37 eV, or 14 to 27% of the species' change to the vacuum level. A line also depends on its structure: bonds 0.02 Å shorter moved one molecule's Hf 4f by 0.22 eV.", "substrate": {"about": "Its own lines are of a hole on one atom near the clean slab's middle, which is only 5 Å under its outermost atoms, moved by their initial-state shifts to the mean of that element's atoms there.", "binding_energy_eV": {"Zr 3d5/2": {"r²SCAN": 186.1, "HSE06": 186.12, "PBEsol": 185.78}, "O 1s": {"r²SCAN": 534.66, "HSE06": 534.63, "PBEsol": 534.83}}, "standard_deviation_of_those_atoms'_levels_in_r²SCAN_eV": {"Zr": 0.05, "O": 0.22}, "electronic_permittivity_in_the_slab's_middle_in_r²SCAN": 4.9, "change_of_the_vacuum_level_from_the_clean_face's_in_r²SCAN_eV": -0.44}, "lines": [{"line": "Si 2p3/2", "atom": "Si1", "which_is": "Si in SiMe3(OMe), bonded to O and 3 C", "atoms_like_it_with_itself": 1, "bond_lengths_ang": {"O": [1.71], "C": [1.85, 1.87, 1.87]}, "height_over_the_clean_face's_outermost_heavy_atom_ang": 2.1, "binding_energy_eV": {"r²SCAN": 106.16, "HSE06": 106.2, "PBEsol": 106.1}, "shifts": [{"from": "free SiMe3(OMe)'s Si bonded to O and 3 C", "eV": {"r²SCAN": -0.15, "HSE06": -0.14, "PBEsol": -0.21}, "initial-state_part_in_r²SCAN_eV": 0.92, "final-state_part_in_r²SCAN_eV": -1.07}], "in_r²SCAN": {"bader_charge_without_and_with_the_hole_e": [2.89, 2.13], "species'_gain_of_bader_electrons_with_the_hole": 0.1, "correction_for_the_hole's_images_already_included_eV": 2.84}}, {"line": "O 1s", "atom": "O2", "which_is": "O in SiMe3(OMe), bonded to C and Si, and to Zr of the surface", "atoms_like_it_with_itself": 1, "bond_lengths_ang": {"C": [1.45], "Si": [1.71], "surface Zr": [2.38]}, "height_over_the_clean_face's_outermost_heavy_atom_ang": 1.1, "binding_energy_eV": {"r²SCAN": 537.52, "HSE06": 537.5, "PBEsol": 537.57}, "shifts": [{"from": "the substrate's own line", "eV": {"r²SCAN": 2.86, "HSE06": 2.87, "PBEsol": 2.74}, "initial-state_part_in_r²SCAN_eV": 1.64, "final-state_part_in_r²SCAN_eV": 1.22}, {"from": "free SiMe3(OMe)'s O bonded to C and Si", "eV": {"r²SCAN": -0.06, "HSE06": -0.05, "PBEsol": -0.11}, "initial-state_part_in_r²SCAN_eV": 1.45, "final-state_part_in_r²SCAN_eV": -1.51}], "in_r²SCAN": {"bader_charge_without_and_with_the_hole_e": [-1.38, -0.8], "species'_gain_of_bader_electrons_with_the_hole": 0.13, "correction_for_the_hole's_images_already_included_eV": 2.71}}, {"line": "C 1s", "atom": "C3", "which_is": "C in SiMe3(OMe), bonded to 3 H and Si", "atoms_like_it_with_itself": 3, "bond_lengths_ang": {"H": [1.09, 1.09, 1.09], "Si": [1.87]}, "height_over_the_clean_face's_outermost_heavy_atom_ang": 3.7, "binding_energy_eV": {"r²SCAN": 289.55, "HSE06": 289.59, "PBEsol": 289.57}, "shifts": [{"from": "free SiMe3(OMe)'s C bonded to 3 H and Si", "eV": {"r²SCAN": -0.26, "HSE06": -0.25, "PBEsol": -0.29}, "initial-state_part_in_r²SCAN_eV": 0.6, "final-state_part_in_r²SCAN_eV": -0.86}], "in_r²SCAN": {"bader_charge_without_and_with_the_hole_e": [-0.7, -1.4], "species'_gain_of_bader_electrons_with_the_hole": 0.08, "range_of_the_like_atoms'_initial-state_shifts_from_this_one_eV": [-0.23, 0.13], "correction_for_the_hole's_images_already_included_eV": 3.05}}, {"line": "C 1s", "atom": "C4", "which_is": "C in SiMe3(OMe), bonded to 3 H and O", "atoms_like_it_with_itself": 1, "bond_lengths_ang": {"H": [1.08, 1.09, 1.09], "O": [1.45]}, "height_over_the_clean_face's_outermost_heavy_atom_ang": 1.8, "binding_energy_eV": {"r²SCAN": 291.17, "HSE06": 291.2, "PBEsol": 291.07}, "shifts": [{"from": "free SiMe3(OMe)'s C bonded to 3 H and O", "eV": {"r²SCAN": -0.97, "HSE06": -0.94, "PBEsol": -1.0}, "initial-state_part_in_r²SCAN_eV": 0.32, "final-state_part_in_r²SCAN_eV": -1.29}], "in_r²SCAN": {"bader_charge_without_and_with_the_hole_e": [0.46, -0.61], "species'_gain_of_bader_electrons_with_the_hole": 0.11, "correction_for_the_hole's_images_already_included_eV": 2.76}}, {"line": "Zr 3d5/2", "atom": "Zr5", "which_is": "surface Zr bonded to 6 O, and to O of the species", "atoms_like_it_with_itself": 1, "bond_lengths_ang": {"O": [2.04, 2.16, 2.17, 2.18, 2.21, 2.23], "species O": [2.38]}, "height_over_the_clean_face's_outermost_heavy_atom_ang": -1.2, "binding_energy_eV": {"r²SCAN": 186.45, "HSE06": 186.51, "PBEsol": 186.11}, "shifts": [{"from": "the substrate's own line", "eV": {"r²SCAN": 0.35, "HSE06": 0.38, "PBEsol": 0.32}, "initial-state_part_in_r²SCAN_eV": 0.29, "final-state_part_in_r²SCAN_eV": 0.06}], "in_r²SCAN": {"bader_charge_without_and_with_the_hole_e": [2.68, 2.72], "correction_for_the_hole's_images_already_included_eV": 2.33}}, {"line": "O 1s", "atom": "O6", "which_is": "surface O bonded to H and Zr", "atoms_like_it_with_itself": 1, "bond_lengths_ang": {"H": [0.96], "Zr": [2.04]}, "height_over_the_clean_face's_outermost_heavy_atom_ang": 0.4, "binding_energy_eV": {"r²SCAN": 535.34, "HSE06": 535.29, "PBEsol": 535.39}, "shifts": [{"from": "the substrate's own line", "eV": {"r²SCAN": 0.68, "HSE06": 0.65, "PBEsol": 0.56}, "initial-state_part_in_r²SCAN_eV": -0.35, "final-state_part_in_r²SCAN_eV": 1.03}], "in_r²SCAN": {"bader_charge_without_and_with_the_hole_e": [-1.26, -0.79], "correction_for_the_hole's_images_already_included_eV": 2.47}}], "agreement_of_the_functionals": {"shifts_whose_sign_they_agree_on": 6, "shifts_whose_sign_they_disagree_on": 0, "other_shifts_within_0.1_eV_of_zero_in_one_or_more": 1, "their_mean_span": "0.08 eV, or 10% of the shifts' mean size"}, "clean_face's_top_atoms'_binding_energies_in_r²SCAN_eV": ["O bonded to H and 2 Zr, 0.0 Å deep: 535.68", "O bonded to H and 2 Zr, 0.3 Å deep: 536.22", "Zr bonded to 7 O, 1.2 Å deep: 186.55", "O bonded to 3 Zr, 1.2 Å deep: 534.07", "Zr bonded to 6 O, 1.7 Å deep: 185.88", "O bonded to 4 Zr, 2.6 Å deep: 534.58", "Zr bonded to 7 O, 2.0 Å deep: 186.24", "O bonded to 3 Zr, 1.8 Å deep: 534.34", "O bonded to 3 Zr, 2.8 Å deep: 534.17"], "structure": {"about": "In Å, with z along the outward normal. The atoms with lines are numbered, and the rest of the species and the slab's nearest atoms follow.", "cell_ang": [[11.97, 0.0, 0.0], [-4.981, 11.115, 0.0], [0.0, 0.0, 25.0]], "atoms": ["Si1 0.00 0.00 0.00", "O2 0.21 -1.35 -1.03", "C3 0.90 -0.41 1.59", "C4 0.15 -2.62 -0.33", "Zr5 0.50 -1.50 -3.39", "O6 -2.61 -3.28 -1.72", "C -1.81 0.23 0.30", "H -2.32 -0.73 0.43", "H -2.27 0.75 -0.54", "H -1.98 0.83 1.20", "H 1.95 -0.63 1.41", "H 0.85 0.47 2.24", "H 0.46 -1.24 2.14", "C 0.80 1.55 -0.67", "H 1.19 2.15 0.16", "H 0.09 2.19 -1.19", "H 1.66 1.31 -1.31", "H 1.10 -2.80 0.17", "H -0.06 -3.38 -1.07", "H -0.67 -2.60 0.39", "H -3.48 -3.14 -1.34", "O 1.53 -2.25 -4.99", "Zr -2.53 -3.06 -3.74", "O 1.95 0.10 -3.35", "O -0.42 -3.46 -3.23", "O -0.60 0.34 -3.06", "O -1.32 -1.46 -4.65", "H -3.93 0.42 -1.97", "O 2.23 -2.55 -2.46", "O -3.60 1.23 -2.39", "H -3.62 -5.44 -1.99", "Zr 0.67 1.89 -3.76", "H 2.73 -1.96 -1.88", "O -4.55 -3.65 -3.61", "O 0.25 3.84 -3.38", "O 2.67 2.51 -3.83", "H 4.32 2.55 -1.75", "O -3.65 -1.22 -3.64", "O 4.77 1.79 -2.13", "O -2.13 -5.01 -4.49", "O -4.17 -6.12 -2.41", "Zr 3.28 -3.31 -4.18", "Zr -0.01 -5.47 -3.78", "Zr 3.88 0.72 -3.86"]}, "run_times": ["the ground state of a slab in VASP, in PBEsol and then r²SCAN and then HSE06, with its answer to a field (144 atoms): 2,801 s on 16 vCPUs (Intel Xeon).", "a core hole of a slab in VASP, in PBEsol and then r²SCAN and then HSE06, 6 runs (144 atoms): 1,649 to 2,560 s each on 16 vCPUs (AMD EPYC, Intel Xeon)."]}